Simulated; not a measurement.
{"material": "amorphous SiO₂/largely crystalline HfO₂ with an oxide layer of 75% Nb and 25% B", "family": "dipole layers between amorphous silica and largely crystalline hafnia", "design": {"dopant": "Nb", "codopant": "B", "share": 25}, "added_cations_1e14_per_cm2": {"B": 1.81, "Nb": 5.44}, "method": "Learned potentials made this structure. NEP89 quenched the two films, and PET-MAD relaxed them, and then, with every mass set to 25 u, melted the middle of the stack at 5000 K, held it at 3200 K for 4.5 ps, cooled it to 1400 K in 9 ps and then to 100 K, and relaxed it. r²SCAN at 500 eV (PAW, Γ point, dipole correction) then relaxed it for up to 12 steps, towards 0.12 eV/Å. Atoms tagged 0 stayed where the potentials put them, and those tagged 2 moved as one body. The undoped stacks' and crystalline oxides' values were calculated beforehand in the DFT code, with the same PAW files. A threshold shift is the vacuum step of a blank, which is the same stack with a layer of HfO₂, less this stack's.", "check_against_measurements": "This method missed its check: for six elements, differences between mean shifts were 0.32 V off, where 0.25 was allowed and predicting no change gives 0.44. That supports a large change's direction, and not its size. The other quantities are unchecked. No measured shift was compared for B. No measured shift was compared for Nb.", "limits": "There is no silicon channel, gate metal or fixed charge, and the layer was put at the interface by hand. The potentials have no explicit long-range electrostatics. PET-MAD's energies favour large dipoles more than r²SCAN's do, so it probably exaggerates differences between layers. The slab's free faces can set its gap. The melt's height is fixed by an assumed volume for each oxide, which the added thickness mostly repeats.", "note": "This is one small glass. Its step scatters from glass to glass by 0.6 to 1.2 V, depending on the layer, so only the mean of many is a prediction. A state's shares are as the DFT code divides it among the atoms, and another division would give other shares.", "zero_of_the_shifts": "The blank only adds HfO₂ to HfO₂, which should shift nothing, yet its vacuum step lies 0.26 ± 0.05 V from that of the stack with no layer, for an unknown cause. So the zero of these shifts is unsure by about that much, and those from the blank were mostly more negative than the measured ones. This layer's mean shift is negative from the blank and positive from the stack with no layer, so the calculation doesn't show which way it moves a threshold.", "threshold_shift_of_all_cells_V": {"mean": -0.247, "standard_error": 0.063, "cells": 122, "mean_from_the_stack_with_no_layer": 0.011}, "r2SCAN": {"vacuum_step_hafnia_less_silica_eV": -1.932, "slab_gap_eV": 3.407, "highest_filled_state_shares": {"O": 0.95, "Si": 0.01, "Hf": 0.03, "Nb": 0.01, "B": 0.0}, "lowest_empty_state_shares": {"O": 0.31, "Si": 0.0, "Hf": 0.03, "Nb": 0.65, "B": 0.0}, "threshold_shift_V": 0.567, "largest_force_left_eV_per_angstrom": 0.105, "dopants": {"B": {"effective_coordination_number": 2.99, "oxygen_bond_angstrom": 1.374, "share_of_its_oxygens_on_Si": 0.17, "share_of_its_oxygens_on_Hf": 0.5}, "Nb": {"effective_coordination_number": 4.61, "oxygen_bond_angstrom": 1.907, "share_of_its_oxygens_on_Si": 0.36, "share_of_its_oxygens_on_Hf": 0.36}}, "Si_O_Si_bridges": 43, "oxygens_on_one_Si": 10, "O_O_bonds": 0}, "structure_from_the_learned_potentials": {"cell_angstrom": [10.5, 10.5, 30.0], "elements": "O O O O O Si Si O Si Si Si Si O O O O O O Si O O O Si O Si Si O Si Si O O O O O O Si O O O O Si O O O O Si Si Si O O O Si Si Si O O O O O O O Si O O O Si O O Si Si O O Hf O O O Hf Hf O O O O Hf O O Hf O O Hf O Hf O O O Hf O O O O O Hf Hf O O O O O O O Hf O O O O O O O Hf Hf Hf Hf O O O O O Hf O O Hf Hf O O Hf Hf O O Hf Hf O Hf Hf O O O O O Nb Nb O O Nb O O O O O B O Nb O O B O O O Nb Nb O O", "tags": "00011101110100101100001110110011101000110001010010101100001001111000111112211211212111211122221112222112222221121112112221112222221211211211122111111111111111111111111111", "positions_angstrom": [[0.65, 7.372, 8.881], [7.923, 1.244, 9.11], [8.606, 9.774, 6.097], [4.136, 6.73, 17.546], [2.663, 9.567, 11.016], [7.529, 6.976, 10.345], [7.054, 9.508, 6.54], [6.601, 8.004, 11.24], [8.159, 2.83, 9.481], [5.574, 8.203, 12.515], [3.577, 5.791, 7.472], [1.822, 7.496, 14.533], [9.646, 9.429, 8.405], [1.666, 3.479, 5.545], [9.002, 7.608, 10.384], [0.365, 2.667, 7.643], [0.03, 3.392, 12.918], [2.307, 6.712, 10.948], [6.63, 6.561, 7.275], [2.725, 1.775, 7.167], [2.504, 6.864, 6.873], [7.392, 6.573, 8.72], [10.248, 2.328, 11.7], [1.08, 1.407, 11.429], [3.911, 3.324, 12.408], [6.426, 0.661, 8.847], [6.561, 1.39, 12.459], [6.144, 4.584, 11.054], [10.016, 9.482, 6.837], [9.395, 3.806, 5.772], [9.524, 3.011, 10.379], [7.404, 5.592, 11.194], [8.809, 5.282, 14.212], [0.58, 0.2, 6.654], [5.147, 9.79, 12.524], [1.262, 1.297, 7.656], [8.175, 3.65, 8.085], [7.003, 2.709, 5.846], [6.784, 3.33, 10.232], [4.946, 5.474, 10.365], [0.353, 3.848, 6.496], [1.536, 0.612, 9.085], [5.041, 6.431, 7.564], [5.542, 0.48, 10.18], [3.737, 4.37, 6.726], [2.689, 8.082, 11.751], [5.783, 1.675, 6.155], [3.136, 2.977, 6.161], [4.035, 1.752, 11.99], [4.432, 2.27, 5.428], [7.138, 0.586, 17.147], [7.929, 3.869, 6.499], [3.29, 5.488, 10.457], [1.4, 0.04, 10.589], [6.676, 9.743, 8.113], [6.801, 7.912, 6.37], [5.627, 1.62, 7.79], [6.175, 0.134, 5.713], [4.171, 7.568, 12.085], [0.434, 5.36, 7.113], [0.163, 8.031, 6.42], [10.123, 8.427, 9.586], [0.217, 9.435, 10.699], [7.072, 9.806, 14.275], [1.793, 8.236, 13.088], [0.928, 6.899, 7.326], [2.892, 5.455, 8.903], [7.207, 5.324, 6.388], [5.268, 0.709, 11.759], [3.542, 4.001, 15.394], [2.971, 4.153, 11.351], [9.698, 10.31, 14.212], [10.306, 0.615, 19.208], [1.585, 0.147, 22.559], [10.329, 8.252, 24.569], [1.118, 8.514, 15.61], [6.728, 6.305, 18.953], [3.332, 1.563, 23.042], [2.178, 4.487, 18.424], [1.515, 7.083, 19.116], [6.834, 0.194, 24.514], [10.056, 0.664, 17.015], [10.33, 6.812, 23.046], [8.548, 7.507, 18.888], [3.212, 4.431, 20.676], [8.703, 3.365, 20.496], [5.081, 7.926, 22.755], [6.693, 6.815, 16.972], [1.611, 8.569, 20.456], [3.482, 9.698, 20.408], [5.082, 9.4, 24.144], [8.592, 5.398, 22.56], [3.331, 0.194, 24.515], [8.578, 7.924, 22.758], [3.146, 0.728, 19.16], [4.808, 2.15, 18.918], [2.052, 4.384, 16.023], [6.828, 8.252, 24.572], [5.081, 2.678, 22.752], [6.833, 5.443, 24.514], [5.082, 4.149, 24.143], [1.602, 3.292, 20.475], [0.309, 5.41, 17.332], [10.334, 5.443, 24.519], [3.332, 5.444, 24.517], [3.332, 8.254, 24.57], [8.592, 0.146, 22.56], [1.584, 5.396, 22.56], [10.334, 0.192, 24.517], [10.104, 6.121, 19.13], [10.245, 7.212, 20.924], [8.582, 2.675, 22.757], [0.008, 4.499, 20.299], [10.38, 9.702, 20.741], [1.51, 1.962, 18.983], [1.581, 7.925, 22.759], [8.587, 9.989, 18.974], [3.343, 5.994, 19.189], [3.33, 6.814, 23.044], [6.829, 6.814, 23.046], [1.582, 9.399, 24.145], [9.749, 3.403, 16.041], [6.855, 2.723, 20.926], [3.306, 1.909, 20.94], [5.086, 0.151, 22.559], [10.333, 3.002, 24.567], [8.582, 9.398, 24.144], [6.83, 3.004, 24.568], [1.584, 2.675, 22.755], [1.584, 4.148, 24.144], [8.578, 8.753, 20.637], [3.334, 3.003, 24.569], [5.284, 5.013, 19.422], [4.945, 3.308, 20.524], [6.831, 1.565, 23.044], [10.282, 1.967, 20.923], [5.381, 0.707, 15.206], [8.585, 4.148, 24.144], [5.268, 8.767, 20.784], [5.903, 8.342, 18.917], [7.292, 9.024, 17.577], [10.333, 1.562, 23.043], [5.083, 5.399, 22.558], [3.45, 7.235, 20.866], [8.04, 1.991, 14.892], [8.813, 8.603, 16.328], [5.85, 7.462, 13.954], [10.304, 4.557, 14.491], [5.338, 1.55, 16.974], [6.782, 7.105, 20.929], [6.849, 3.088, 17.099], [8.461, 2.295, 16.861], [5.769, 9.012, 16.076], [9.156, 1.224, 12.135], [4.106, 2.799, 16.299], [3.256, 3.496, 13.882], [8.24, 4.983, 19.327], [1.493, 4.752, 17.255], [3.337, 7.402, 15.07], [10.172, 9.679, 15.815], [8.992, 2.329, 18.765], [6.885, 9.748, 21.019], [6.023, 10.002, 15.146], [5.41, 3.988, 12.378], [0.978, 6.117, 14.375], [4.2, 0.19, 17.567], [5.092, 6.969, 15.76], [7.987, 0.828, 13.54], [4.698, 5.14, 15.376], [1.489, 9.932, 18.871]]}, "structure_after_r2SCAN": {"cell_angstrom": [10.5, 10.5, 30.0], "elements": "O O O O O Si Si O Si Si Si Si O O O O O O Si O O O Si O Si Si O Si Si O O O O O O Si O O O O Si O O O O Si Si Si O O O Si Si Si O O O O O O O Si O O O Si O O Si Si O O Hf O O O Hf Hf O O O O Hf O O Hf O O Hf O Hf O O O Hf O O O O O Hf Hf O O O O O O O Hf O O O O O O O Hf Hf Hf Hf O O O O O Hf O O Hf Hf O O Hf Hf O O Hf Hf O Hf Hf O O O O O Nb Nb O O Nb O O O O O B O Nb O O B O O O Nb Nb O O", "tags": "00011101110100101100001110110011101000110001010010101100001001111000111112211211212111211122221112222112222221121112112221112222221211211211122111111111111111111111111111", "positions_angstrom": [[0.65, 7.372, 8.881], [7.923, 1.244, 9.11], [8.606, 9.774, 6.097], [4.472, 6.723, 17.448], [2.736, 9.55, 10.941], [7.576, 6.989, 10.316], [7.054, 9.508, 6.54], [6.673, 8.077, 11.141], [8.21, 2.822, 9.465], [5.684, 8.211, 12.436], [3.577, 5.791, 7.472], [2.093, 7.536, 14.506], [9.646, 9.429, 8.405], [1.666, 3.479, 5.545], [9.054, 7.592, 10.384], [0.365, 2.667, 7.643], [0.156, 3.419, 12.809], [2.37, 6.687, 10.972], [6.63, 6.561, 7.275], [2.725, 1.775, 7.167], [2.504, 6.864, 6.873], [7.392, 6.573, 8.72], [10.365, 2.35, 11.603], [1.195, 1.403, 11.42], [3.986, 3.308, 12.359], [6.426, 0.661, 8.847], [6.68, 1.373, 12.433], [6.199, 4.595, 11.035], [10.016, 9.482, 6.837], [9.395, 3.806, 5.772], [9.62, 3.022, 10.291], [7.422, 5.636, 11.206], [9.108, 5.432, 14.11], [0.58, 0.2, 6.654], [5.225, 9.786, 12.544], [1.262, 1.297, 7.656], [8.175, 3.65, 8.085], [7.003, 2.709, 5.846], [6.87, 3.34, 10.258], [4.987, 5.443, 10.326], [0.353, 3.848, 6.496], [1.536, 0.612, 9.085], [5.041, 6.431, 7.564], [5.566, 0.471, 10.189], [3.737, 4.37, 6.726], [2.802, 8.082, 11.699], [5.783, 1.675, 6.155], [3.136, 2.977, 6.161], [4.122, 1.728, 12.006], [4.432, 2.27, 5.428], [7.448, 0.597, 17.019], [7.929, 3.869, 6.499], [3.335, 5.465, 10.439], [1.459, 0.025, 10.577], [6.676, 9.743, 8.113], [6.801, 7.912, 6.37], [5.627, 1.62, 7.79], [6.175, 0.134, 5.713], [4.292, 7.569, 11.987], [0.434, 5.36, 7.113], [0.163, 8.031, 6.42], [10.15, 8.44, 9.586], [0.269, 9.428, 10.703], [7.347, 9.72, 14.088], [1.997, 8.301, 13.079], [0.928, 6.899, 7.326], [2.892, 5.455, 8.903], [7.207, 5.324, 6.388], [5.362, 0.702, 11.775], [3.78, 3.99, 15.301], [3.029, 4.109, 11.305], [9.965, 10.33, 14.026], [10.656, 0.655, 19.042], [1.954, 0.223, 22.399], [10.698, 8.328, 24.41], [1.393, 8.547, 15.587], [7.068, 6.331, 18.8], [3.701, 1.639, 22.883], [2.486, 4.51, 18.354], [1.868, 7.112, 18.998], [7.203, 0.269, 24.354], [10.364, 0.736, 16.844], [10.699, 6.888, 22.886], [8.885, 7.537, 18.729], [3.583, 4.458, 20.569], [9.064, 3.395, 20.344], [5.45, 8.002, 22.596], [7.01, 6.796, 16.82], [1.966, 8.625, 20.291], [3.838, 9.746, 20.256], [5.451, 9.476, 23.984], [8.962, 5.474, 22.4], [3.7, 0.27, 24.356], [8.947, 8.0, 22.598], [3.489, 0.756, 18.996], [5.158, 2.167, 18.754], [2.332, 4.375, 15.98], [7.197, 8.328, 24.412], [5.45, 2.754, 22.592], [7.202, 5.518, 24.355], [5.451, 4.225, 23.983], [1.964, 3.334, 20.304], [0.619, 5.447, 17.254], [10.703, 5.519, 24.36], [3.701, 5.52, 24.357], [3.701, 8.33, 24.41], [8.962, 0.222, 22.4], [1.953, 5.472, 22.4], [10.703, 0.268, 24.357], [10.427, 6.158, 19.031], [10.594, 7.276, 20.776], [8.951, 2.751, 22.597], [0.354, 4.538, 20.192], [10.735, 9.757, 20.586], [1.863, 1.992, 18.815], [1.95, 8.001, 22.599], [8.948, 10.017, 18.807], [3.682, 6.013, 19.096], [3.699, 6.89, 22.885], [7.198, 6.889, 22.886], [1.951, 9.475, 23.985], [10.001, 3.515, 15.918], [7.216, 2.744, 20.778], [3.659, 1.944, 20.772], [5.455, 0.226, 22.399], [10.702, 3.078, 24.407], [8.951, 9.474, 23.985], [7.199, 3.08, 24.409], [1.953, 2.751, 22.596], [1.953, 4.224, 23.984], [8.929, 8.802, 20.471], [3.703, 3.079, 24.409], [5.643, 5.034, 19.296], [5.31, 3.322, 20.357], [7.2, 1.641, 22.884], [10.648, 2.007, 20.764], [5.732, 0.686, 15.058], [8.954, 4.224, 23.984], [5.631, 8.822, 20.624], [6.248, 8.37, 18.765], [7.622, 9.054, 17.422], [10.702, 1.638, 22.883], [5.452, 5.475, 22.398], [3.824, 7.29, 20.72], [8.36, 1.968, 14.784], [9.108, 8.665, 16.145], [6.037, 7.429, 13.824], [10.565, 4.623, 14.36], [5.671, 1.554, 16.816], [7.149, 7.169, 20.777], [7.145, 3.095, 16.95], [8.783, 2.342, 16.721], [6.072, 8.989, 15.938], [9.259, 1.231, 11.975], [4.402, 2.769, 16.139], [3.341, 3.498, 13.829], [8.581, 5.013, 19.194], [1.788, 4.774, 17.185], [3.613, 7.444, 15.019], [10.462, 9.748, 15.637], [9.332, 2.358, 18.624], [7.245, 9.814, 20.839], [6.32, 9.955, 14.984], [5.471, 3.988, 12.355], [1.3, 6.13, 14.327], [4.542, 0.187, 17.419], [5.375, 6.952, 15.655], [8.18, 0.814, 13.424], [4.923, 5.134, 15.254], [1.836, 9.96, 18.71]]}, "run_times": ["melt and quench of 2 cells with the learned potential PET-MAD, 64 runs (170 atoms): 2,084 to 5,626 s each on 4 vCPUs (AMD EPYC, Intel Xeon).", "r²SCAN relaxation, 126 runs (170 atoms): 123 to 1,141 s each on 16 vCPUs (AMD EPYC, Intel Xeon).", "HSE06 single point, 4 runs (170 atoms): 560 to 1,243 s each on 16 vCPUs (Intel Xeon)."]}